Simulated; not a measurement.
{"formula": "SrMn4Sb12", "space_group": "Im-3", "property": "magnetic ground state among collinear orders", "method": {"name": "r²SCAN", "program": "dft", "known_error": "On metals of V to Ni other than oxides and halides in our tests, it told rightly whether a magnet has a net moment or is an antiferromagnet in 82 of 96, made strong magnets' net moments 14% too large on average, and gave moments to 13 of 22 that have no magnetic order. Its competing phases and elements may have used any of our builds. Put on one zero, their energies agreed within 0.13 meV per atom in nine of ten, but about one magnetic run in fifty ended in another state."}, "notes": ["The moments are spins alone, and a site's is that within a sphere whose radius is about 0.4 of its atom's shortest bond.", "The values with spin–orbit coupling rest on a further run, with no atom moved and the spins started along c. All the others leave it out.", "Plain r²SCAN's moments in the antiferromagnetic metals that we tested were about right where the measured ones are large, but 1 to 2 μB too high where those are about 2 μB or less. Plain r²SCAN also gives moments, small or large, to many metals that have no magnetic order."], "caution": "Some of these results are doubtful; see the notes after them.", "values": {"magnetic_order": "antiferromagnetic", "kind_of_order_is_decided_in_this_method": true, "net_moment_μB_per_formula_unit": 0.0, "site_moments_μB": {"Mn": [3.66, -3.66], "Sb": [0.11, -0.11, 0.06, -0.06, 0.0]}, "with_spin_orbit": {"sizes_of_spin_moments_μB": {"Mn": 3.68}}, "without_it_on_the_same_k_points": {"sizes_of_spin_moments_μB": {"Mn": 3.68}}, "list_of_orders": [{"order": "the ground state's order (spins opposed in 1/3 of the Mn–Mn pairs at 4.85 Å)", "energy_meV_per_magnetic_atom": -14.1}, {"order": "parallel spins", "energy_meV_per_magnetic_atom": 0}, {"order": "spins opposed in half of the Mn–Mn pairs at 4.85 Å", "energy_meV_per_magnetic_atom": 23}, {"order": "spins opposed in 2/3 of the Mn–Mn pairs at 4.85 Å", "energy_meV_per_magnetic_atom": 31}, {"order": "spins opposed in all of the Mn–Mn pairs at 4.85 Å", "energy_meV_per_magnetic_atom": 64}]}, "structure": {"cell": {"a": 9.632}, "sites": [["Sr", "2a", 0, 0, 0], ["Mn", "8c", 0.25, 0.25, 0.25], ["Sb", "24g", 0, 0.1504, 0.3428]], "relaxed_in": "r²SCAN", "starting_structure": "a calculated one from the Alexandria database"}, "ground_state": {"method": "r²SCAN", "program": "dft", "energy_above_hull_meV_per_atom": 68}, "notes_on_the_results": {"notes": ["By their coarse meshes of k-points, the list's energies can be several meV off.", "Spins are opposed in 1/3 of the Mn–Mn pairs at 4.82 Å. The spins form alternating (100) layers, 4.8 Å apart.", "This is the lowest state found from five collinear starts. The list's distances and energies, per Mn, are from rougher runs with fewer k-points, on the structure relaxed from parallel spins. With the two compared states relaxed and with the full k-points, this state lies 21 meV per Mn below parallel spins.", "In its magnetic order, a distortion strains the crystal by up to 0.4% and shifts atoms by up to 0.03 Å, which is averaged out in the structure that is given."]}}